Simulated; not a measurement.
{"formula": "Sr3Mn2O7", "space_group": "I4/mmm", "property": "magnetic ordering temperature, exchange couplings and magnons", "method": {"name": "r²SCAN linear response, with a classical Monte Carlo", "program": "The DFT code and UppASD 6.0.2"}, "notes": ["The spins are turned slightly, with all the electrons free to relax, and the energy is mapped on E = −Σ J e·e over pairs of unit vectors, so a positive J favours parallel spins.", "The response leaves out the U with which the crystal was relaxed.", "The Curie–Weiss temperature is much rougher than an ordering temperature, and can have the wrong sign where couplings compete.", "A coupling's neighbours are the number of such pairs that an atom of its first site has, on average.", "With the same couplings, quantum spins S would have mean-field and Curie–Weiss temperatures (S + 1)/S times as large as these classical ones.", "The remaining notes are on the crystal's structure and ground state.", "In our tests on oxides, the gap in r²SCAN with a U missed measured ones by 0.5 eV on average, and was about as often too wide as too narrow.", "r²SCAN+U can choose the wrong magnetic order, or give one to a crystal that really has none."], "caution": "Some of these results are doubtful; see the notes after them.", "values": {"neel_temperature_K": 102, "mean_field_temperature_K": 225, "curie_weiss_temperature_K": -321, "model_keeps_the_order": true, "magnon_bandwidth_meV": 38, "fastest_magnon_speed_km_per_s": 14, "mean_spins_with_what_they_induce_μB": {"Mn": 2.94}, "chief_couplings": [{"pair": "Mn–Mn", "distance_Å": 3.8, "neighbours": 4, "spins": "opposed", "J_meV": -15.2}, {"pair": "Mn–Mn", "distance_Å": 3.88, "neighbours": 1, "spins": "opposed", "J_meV": -10.2}, {"pair": "Mn–Mn", "distance_Å": 5.37, "neighbours": 4, "spins": "parallel", "J_meV": -1.2}, {"pair": "Mn–Mn", "distance_Å": 5.43, "neighbours": 4, "spins": "parallel", "J_meV": -1.3}, {"pair": "Mn–Mn", "distance_Å": 6.72, "neighbours": 4, "spins": "half opposed", "J_meV": 0.07}, {"pair": "Mn–Mn", "distance_Å": 7.59, "neighbours": 4, "spins": "parallel", "J_meV": -0.6}]}, "measured": ["Measured: Néel temperature 160 K (n=2 Ruddlesden-Popper, neutron powder diffraction)."], "structure": {"cell": {"a": 3.796, "c": 20.079}, "sites": [["Sr", "2a", 0, 0, 0], ["Sr", "4e", 0, 0, 0.1835], ["Mn", "4e", 0, 0, 0.4035], ["O", "2b", 0, 0, 0.5], ["O", "4e", 0, 0, 0.3085], ["O", "8g", 0, 0.5, 0.0957]], "relaxed_in": "r²SCAN+U (U = 1.7 eV on Mn)", "starting_structure": "a calculated one from the Materials Project"}, "ground_state": {"method": "r²SCAN+U", "program": "dft", "energy_above_hull_meV_per_atom": 13, "magnetic_order": "antiferromagnetic"}, "notes_on_the_results": {"notes": ["In this calculation it is an insulator.", "All of one atom's couplings add up to: Mn +58.1 meV. In such a sum each counts as positive where it favours this order. The model fades them out between 7 and 14 Å, and each sum is of the faded ones, though the chief couplings are given whole. In the model, parallel spins lie 71 meV per spin above this order, with the structure held.", "In the model this order is stable against every small turn, so no spiral, canting or other order lies lower.", "In one direction its order has next to no stiffness, since its layers or chains are hardly coupled or since couplings cancel, and a lone layer or chain of such spins never quite orders. So the Monte Carlo's figure is only an estimate: the temperature at which the order spreads across the finite sample that was simulated, or across one of its layers. Whether and where the real crystal orders would depend on its anisotropy and on quantum fluctuations, which are left out.", "The magnons are from linear spin-wave theory without anisotropy. The long waves' speed in the slowest direction couldn't be settled.", "The response is on a k-mesh of 72 points, with a smearing of 0.05 eV.", "For Cr, Mn, Fe and Ni, r²SCAN's couplings are usually too strong (judging by Alaei et al., arXiv:2504.15764). Classical spins order too low, which partly hides that in the temperature."]}, "run_times": {"this_property": ["r²SCAN single point (24 atoms, 75 k-points, spin-polarised, light settings): 5 s on 16 vCPUs (AMD EPYC).", "r²SCAN single point with exchange couplings (24 atoms, 72 k-points, spin-polarised): 3.8 min on 16 vCPUs (Intel Xeon).", "UppASD, classical Heisenberg Monte Carlo temperature scan with the model's ground state and spin waves (4 spins and 322 couplings per cell, supercells of some thousands of spins): 4.0 min on 2 vCPUs (AMD EPYC).", "Together these used 70 vCPU-minutes."]}}